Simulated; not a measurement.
{"formula": "HfMnAs2", "space_group": "P-6m2", "property": "magnetic ground state among collinear orders", "method": {"name": "r²SCAN", "program": "dft", "known_error": "On metals of V to Ni other than oxides and halides in our tests, it told rightly whether a magnet has a net moment or is an antiferromagnet in 82 of 96, made strong magnets' net moments 14% too large on average, and gave moments to 13 of 22 that have no magnetic order. Its competing phases and elements may have used any of our builds. Put on one zero, their energies agreed within 0.13 meV per atom in nine of ten, but about one magnetic run in fifty ended in another state."}, "notes": ["The moments are spins alone, and a site's is that within a sphere whose radius is about 0.4 of its atom's shortest bond.", "A label such as As1 counts that element's sites, in the structure's order.", "The values with spin–orbit coupling rest on a further run, with no atom moved and the spins started along c. All the others leave it out.", "Plain r²SCAN's moments in the antiferromagnetic metals that we tested were about right where the measured ones are large, but 1 to 2 μB too high where those are about 2 μB or less. Plain r²SCAN also gives moments, small or large, to many metals that have no magnetic order."], "caution": "Some of these results are doubtful; see the notes after them.", "values": {"magnetic_order": "antiferromagnetic", "kind_of_order_is_decided_in_this_method": true, "net_moment_μB_per_formula_unit": 0.0, "site_moments_μB": {"Hf": [0.04, -0.04], "Mn": [3.86, -3.86], "As1": [0.22, -0.22]}, "with_spin_orbit": {"sizes_of_spin_moments_μB": {"Mn": 3.85, "As": {"from": 0.0, "to": 0.23}}}, "without_it_on_the_same_k_points": {"sizes_of_spin_moments_μB": {"Mn": 3.85, "As": {"from": 0.0, "to": 0.23}}}, "list_of_orders": [{"order": "the ground state's order (spins opposed in none of the Mn–Mn pairs at 2.99 Å, none at 3.78 Å, none at 6.55 Å and all at 9.17 Å)", "energy_meV_per_magnetic_atom": -0.1}, {"order": "parallel spins", "energy_meV_per_magnetic_atom": 0}, {"order": "spins opposed in all of the Mn–Mn pairs at 2.99 Å, 2/3 at 3.78 Å, 2/3 at 6.55 Å and all at 9.17 Å", "energy_meV_per_magnetic_atom": 46}, {"order": "spins opposed in all of the Mn–Mn pairs at 2.99 Å, 2/3 at 3.78 Å, 2/3 at 6.55 Å and none at 9.17 Å", "energy_meV_per_magnetic_atom": 49}]}, "structure": {"cell": {"a": 3.789, "c": 12.165}, "sites": [["Hf", "2g", 0, 0, 0.3655], ["Mn", "2h", "1/3", "2/3", 0.1235], ["As", "1a", 0, 0, 0], ["As", "1d", "1/3", "2/3", 0.5], ["As", "2i", "2/3", "1/3", 0.2365]], "relaxed_in": "r²SCAN", "starting_structure": "a calculated one from the Open Quantum Materials Database"}, "ground_state": {"method": "r²SCAN", "program": "dft", "energy_above_hull_meV_per_atom": 98}, "notes_on_the_results": {"notes": ["By their coarse meshes of k-points, the list's energies can be several meV off.", "The crystal lies 98 meV per atom above another structure of this formula, one from our own calculations in space group P-3m1.", "Spins are parallel out to 8.15 Å, and opposed in all of the Mn–Mn pairs at 9.16 Å and in all at 9.91 Å. The spins form (001) layers 3.0 to 9.2 Å apart, two up and two down.", "This is the lowest state found from 11 collinear starts. The list's distances and energies, per Mn, are from rougher runs with fewer k-points, on the structure relaxed from parallel spins. With the two compared states relaxed and with the full k-points, this state lies 4.4 meV per Mn below parallel spins. The list leaves out further states, from +58 up."]}}